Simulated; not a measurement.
{"formula": "Sr3NbAs3O", "space_group": "Pnma", "property": "electric field gradients and quadrupole couplings", "method": {"name": "r²SCAN+rVV10", "program": "dft", "known_error": "In our tests on 74 crystals, 83 quadrupole couplings of various elements lay typically 10% from the measured ones, and within 25% four times in five, though small ones can be far off."}, "notes": ["The gradients are for atoms at rest. Vzz is the tensor's principal value of largest size. A coupling is the size of eQVzz/h, for the isotope's tabulated quadrupole moment Q (Stone, IAEA, INDC(NDS)-0833, 2021). A site's number counts its element's sites in the structure's order.", "The remaining notes are on the crystal's structure and ground state.", "The gap in r²SCAN+rVV10 is typically 20 to 30% too narrow, by our tests."], "structure": {"cell": {"a": 6.394, "b": 10.693, "c": 12.931}, "sites": [["Sr", "4c", 0.2314, 0.25, 0.1282], ["Sr", "8d", 0.2472, 0.5438, 0.3718], ["Nb", "4c", 0.1572, 0.25, 0.5491], ["As", "4c", 0.2358, 0.25, 0.3642], ["As", "8d", 0.2379, 0.5477, 0.1236], ["O", "4c", 0.3631, 0.25, 0.9453]], "relaxed_in": "r²SCAN+rVV10", "starting_structure": "a guess, made by putting other elements into another crystal's structure, and relaxing or resizing it with learned potentials"}, "values": {"sites": {"Sr1": {"Vzz_1e21_V_per_m2": -3.98, "asymmetry": 0.17, "isotope": "87Sr", "quadrupole_coupling_size_MHz": 29.3, "highest_NQR_line_MHz": 4.87}, "Sr2": {"Vzz_1e21_V_per_m2": -4.07, "asymmetry": 0.73, "isotope": "87Sr", "quadrupole_coupling_size_MHz": 30.0, "highest_NQR_line_MHz": 4.78}, "Nb": {"Vzz_1e21_V_per_m2": -5.01, "asymmetry": 0.38, "isotope": "93Nb", "quadrupole_coupling_size_MHz": 38.8, "highest_NQR_line_MHz": 6.39}, "As1": {"Vzz_1e21_V_per_m2": -5.07, "asymmetry": 0.43, "Vzz_axis": "towards a neighbouring Nb", "isotope": "75As", "quadrupole_coupling_size_MHz": 38.1, "highest_NQR_line_MHz": 19.6}, "As2": {"Vzz_1e21_V_per_m2": -6.92, "asymmetry": 0.33, "Vzz_axis": "towards a neighbouring Nb", "isotope": "75As", "quadrupole_coupling_size_MHz": 52.0, "highest_NQR_line_MHz": 26.5}, "O": {"Vzz_1e21_V_per_m2": -0.41, "asymmetry": 0.65, "isotope": "17O", "quadrupole_coupling_size_MHz": 0.253, "highest_NQR_line_MHz": 0.071}}}, "ground_state": {"method": "r²SCAN+rVV10", "program": "dft", "energy_above_hull_meV_per_atom": 0, "magnetic_order": "none"}, "notes_on_the_results": {"notes": ["By Löwdin's projections, As1's p orbital along the axis of Vzz holds 1.29 electrons, and the two across it 1.33 each on average; As2's p orbital along the axis of Vzz holds 1.31 electrons, and the two across it 1.33 each on average. These counts move charge from anions to cations, so they compare only between sites with like neighbours, and to about 0.03 electron. In our tests an imbalance of under 0.2 electron followed the gradient poorly."]}, "run_times": {"this_property": ["r²SCAN+rVV10 single point with electric field gradients (32 atoms, 54 k-points): 30 s on 16 vCPUs (AMD EPYC).", "r²SCAN+rVV10 single point (32 atoms, 54 k-points): 43 s on 16 vCPUs (AMD EPYC).", "Together these used 19 vCPU-minutes."]}}